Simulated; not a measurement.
{"formula": "Rb2ThSi3O9", "space_group": "P6_3/m", "property": "band gap", "method": {"name": "HSE06, without phonons or spin–orbit coupling, but for the values that name the coupling", "program": "dft"}, "notes": ["The change that spin–orbit coupling makes to the gap is from HSE06 made self-consistent with it."], "values": {"band_gap_eV": 6.25, "gap_type": "indirect", "valence_top_at": "M", "conduction_bottom_at": "Γ", "least_direct_gap_eV": 6.34, "least_direct_gap_at": "Γ", "band_gap_with_spin_orbit_eV": 6.2, "gap_type_with_spin_orbit": "indirect, but nearly direct", "least_direct_gap_with_spin_orbit_eV": 6.23}, "structure": {"cell": {"a": 7.312, "c": 10.644}, "sites": [["Rb", "4f", "1/3", "2/3", 0.0566], ["Th", "2b", 0, 0, 0], ["Si", "6h", 0.4013, 0.1316, 0.25], ["O", "6h", 0.4913, 0.3882, 0.25], ["O", "12i", 0.0288, 0.7548, 0.6224]], "relaxed_in": "r²SCAN", "starting_structure": "a measured one from the Crystallography Open Database"}, "ground_state": {"method": "r²SCAN", "program": "dft", "energy_above_hull_meV_per_atom": 0, "band_gap_eV": 5.23, "band_gap_with_spin_orbit_eV": 5.19, "magnetic_order": "none"}, "notes_on_the_results": {"on_the_method": {"known_error": "In our tests on 19 crystals other than halides to which it gave over 6 eV, HSE06 missed the measured gap, mostly an edge of absorption, by 0.65 eV on average, and was usually too narrow."}}, "run_times": {"this_property": ["HSE06 single point with band energies, 2 runs (30 atoms, 18 k-points): 34 s (bands at 2 k-points) and 38 s (bands at 1 k-point) on 16 vCPUs (AMD EPYC).", "HSE06+SOC single point with band energies (30 atoms, 18 k-points, bands at 1 k-point): 4.9 min on 16 vCPUs (AMD EPYC).", "Together these used 98 vCPU-minutes."]}}